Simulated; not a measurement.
{"material": "amorphous Zn₆₇Ga₃₃ oxide", "family": "amorphous oxide semiconductors", "design": {"base": "Zn", "second": "Ga", "second_percent": 33, "third": null, "third_percent": 0, "fourth": null, "fourth_percent": 0}, "nominal_atomic_percent": {"Ga": 15.24, "O": 53.81, "Zn": 30.95}, "method": "One cell of this glass, which learned potentials quenched from the melt and DFT then relaxed. One cell's values scatter about the glass's. Springs kept the hot anions from pairing. So fast a quench leaves more disorder than a real glass has, and the composition may really crystallise or unmix. VASP then calculated the cells in r²SCAN+rVV10 at one k-point, without spin. A cell counts as relaxed if no force is over 0.15 eV/Å. A learned potential proposes how the ions follow a strain or a field, and directions in which it slides are pinned. That can leave one cell's modulus a fifth too high. The moduli are Voigt's averages, an upper bound. Neighbours are counted within 1.32 times the cation's usual distance to its three nearest anions, and their means are over the cations. The mean bond length averages each kind of bond's median. The formation energy is from the elements' crystals and molecules, whose runs had their own cutoff and k-meshes, with no correction. The electrons' responses are plain r²SCAN's. The spectrum is of independent electrons on a finer mesh, with the empty bands raised by HSE06's shift. Tauc's line is fitted where α is 30,000 to 200,000 per cm, and no gap is given where it ends well below the cells' lowest transitions. The index is at 633 nm, from ε∞ in a finite field, with that spectrum's dispersion.", "check_against_measurements": {"summary": "Against measurements on dense films and bulk glasses of oxides and oxynitrides, this method's mean error, and its root-mean-square error in a change, were: density 1% low and 5% (45 cases); Young's modulus 18% low and 21% (29 cases); index 1% high and 3% (34 cases); dielectric constant κ 3% low and 37% (76 cases); Tauc gap 13% low and 23% (31 cases, and 1 with no value). Over amorphous materials of all sorts, they were 1% high and 2% for 50 bond lengths, and 1% high and 13% for 53 coordination numbers. No formation energy or thermal conductivity was compared.", "properties": {"density": {"bar": "met", "least_change_taken_as_resolved": "12%"}, "Young's modulus": {"bar": "missed, with an error in a change of 21% (23% among films), against a bar of 11% and 64% for predicting no change", "least_change_taken_as_resolved": "26%"}, "refractive index": {"bar": "missed, with an error in a change of 4.1% among films, against a bar of 3.5% and 19% for predicting no change", "least_change_taken_as_resolved": "7%"}, "dielectric constant κ": {"bar": "missed, with an error in a change of 37% (45% among films), against a bar of 15% and 90% for predicting no change", "least_change_taken_as_resolved": "57%"}, "mean bond length": {"bar": "missed, with an error in a change of 2.7% among films, against a bar of 2% and 22% for predicting no change", "least_change_taken_as_resolved": "4%"}, "mean coordination number": {"bar": "missed, with an error in a change of 13% (15% among films), against a bar of 10% and 69% for predicting no change", "least_change_taken_as_resolved": "17%"}}}, "atoms_in_the_cell": {"Ga": 16, "O": 56, "Zn": 32}, "density_g_per_cm3": 5.452, "youngs_modulus_gpa": 108.167, "mean_coordination": 4.271, "mean_bond_length_angstrom": 1.948, "formation_energy_ev_per_atom": -1.729, "bulk_modulus_gpa": 114.971, "shear_modulus_gpa": 40.265, "failures": [], "structure_from_the_learned_potential": {"cubic_cell_side_angstrom": 10.805, "positions_angstrom": {"Ga": [[7.716, 2.509, 6.458], [2.182, 3.36, 2.847], [10.158, 0.658, 6.396], [9.948, 8.156, 6.283], [3.366, 4.488, 5.716], [2.262, 7.234, 7.2], [0.958, 6.215, 4.226], [0.99, 0.584, 3.032], [4.168, 6.259, 9.324], [0.344, 2.299, 0.029], [9.315, 5.238, 6.662], [8.791, 6.642, 3.87], [3.123, 6.177, 1.793], [8.551, 7.252, 0.705], [1.408, 4.248, 8.155], [5.545, 1.776, 1.22]], "O": [[7.688, 4.417, 6.663], [8.601, 9.053, 0.406], [9.412, 2.195, 5.579], [1.454, 1.938, 1.623], [6.077, 9.916, 8.277], [8.145, 0.389, 2.662], [4.07, 1.867, 0.171], [9.91, 5.491, 4.923], [6.651, 2.607, 4.762], [0.9, 8.518, 10.671], [9.553, 6.625, 2.163], [0.958, 0.546, 10.265], [3.641, 0.322, 8.435], [5.874, 6.719, 8.599], [3.586, 3.589, 4.11], [2.477, 5.728, 8.404], [9.449, 9.783, 6.869], [5.594, 7.646, 5.727], [2.783, 8.651, 5.902], [6.03, 8.987, 2.665], [2.893, 4.39, 1.46], [9.391, 1.48, 0.043], [6.65, 10.603, 5.65], [7.121, 5.816, 3.887], [3.51, 8.009, 8.435], [6.606, 3.229, 1.599], [5.147, 0.932, 2.824], [0.826, 4.572, 3.341], [2.414, 6.124, 5.501], [4.816, 4.547, 9.79], [0.009, 10.67, 4.632], [7.568, 3.808, 9.572], [8.48, 8.388, 4.37], [9.079, 3.498, 2.8], [10.721, 10.155, 2.047], [0.204, 7.834, 4.77], [8.657, 6.97, 6.957], [10.59, 4.063, 0.196], [9.188, 6.585, 9.863], [8.663, 1.278, 7.755], [6.248, 2.192, 7.643], [1.694, 7.029, 2.65], [3.597, 6.905, 0.179], [6.938, 6.388, 0.875], [1.119, 0.654, 7.014], [3.806, 0.891, 5.671], [0.501, 7.643, 7.546], [4.328, 6.586, 3.123], [3.846, 9.915, 0.448], [2.395, 10.058, 3.036], [4.899, 4.827, 6.584], [1.262, 2.12, 4.065], [6.572, 0.667, 0.07], [10.41, 4.601, 7.981], [2.072, 3.537, 6.609], [1.723, 2.99, 9.483]], "Zn": [[6.602, 8.928, 4.649], [6.479, 4.623, 0.179], [9.328, 4.515, 9.65], [5.329, 8.305, 7.562], [1.472, 9.305, 4.631], [8.525, 2.055, 1.659], [6.347, 5.762, 5.743], [7.843, 1.806, 9.488], [2.963, 10.252, 6.883], [10.33, 3.246, 4.29], [6.942, 0.801, 4.047], [9.377, 9.885, 3.499], [0.016, 7.524, 9.363], [7.228, 3.898, 3.401], [4.721, 2.057, 4.414], [3.908, 7.435, 4.757], [7.691, 6.838, 8.655], [5.237, 0.696, 7.033], [2.822, 8.582, 10.276], [10.261, 4.807, 1.883], [7.196, 10.02, 1.34], [3.324, 3.576, 10.568], [10.163, 10.311, 0.14], [6.035, 6.992, 2.437], [1.931, 1.165, 8.699], [5.865, 4.008, 8.156], [4.293, 9.946, 2.426], [2.622, 0.615, 0.544], [7.701, 10.361, 7.398], [5.036, 10.712, 9.797], [0.996, 8.562, 1.826], [2.098, 1.809, 5.762]]}}, "structure_relaxed_by_dft": {"cubic_cell_side_angstrom": 10.772, "positions_angstrom": {"Ga": [[7.694, 2.497, 6.447], [2.184, 3.339, 2.832], [10.124, 0.657, 6.386], [9.882, 8.132, 6.226], [3.363, 4.471, 5.699], [2.245, 7.213, 7.158], [0.966, 6.198, 4.202], [0.97, 0.586, 3.019], [4.15, 6.238, 9.288], [0.343, 2.292, 0.024], [9.285, 5.22, 6.648], [8.77, 6.617, 3.854], [3.119, 6.155, 1.775], [8.528, 7.246, 0.69], [1.403, 4.231, 8.132], [5.52, 1.778, 1.219]], "O": [[7.653, 4.401, 6.661], [8.56, 9.046, 0.373], [9.389, 2.199, 5.556], [1.44, 1.929, 1.615], [6.07, 9.883, 8.276], [8.127, 0.399, 2.652], [4.041, 1.842, 0.169], [9.891, 5.467, 4.91], [6.626, 2.599, 4.763], [0.893, 8.479, 10.62], [9.538, 6.633, 2.149], [0.956, 0.524, 10.236], [3.631, 0.309, 8.416], [5.849, 6.701, 8.564], [3.597, 3.588, 4.085], [2.468, 5.713, 8.38], [9.419, 9.749, 6.868], [5.574, 7.624, 5.719], [2.778, 8.626, 5.859], [6.024, 8.963, 2.678], [2.904, 4.363, 1.446], [9.359, 1.496, 0.036], [6.642, 10.585, 5.653], [7.095, 5.805, 3.884], [3.485, 8.007, 8.395], [6.582, 3.232, 1.604], [5.138, 0.925, 2.825], [0.832, 4.558, 3.314], [2.407, 6.101, 5.482], [4.801, 4.525, 9.761], [10.77, 10.641, 4.623], [7.534, 3.806, 9.549], [8.464, 8.363, 4.391], [9.049, 3.511, 2.789], [10.671, 10.122, 2.031], [0.199, 7.814, 4.729], [8.592, 6.946, 6.92], [10.591, 4.075, 0.182], [9.164, 6.561, 9.824], [8.665, 1.283, 7.746], [6.239, 2.166, 7.661], [1.692, 7.009, 2.624], [3.6, 6.898, 0.173], [6.912, 6.384, 0.864], [1.127, 0.618, 6.997], [3.802, 0.866, 5.654], [0.477, 7.598, 7.485], [4.319, 6.556, 3.115], [3.854, 9.869, 0.458], [2.385, 10.031, 3.006], [4.885, 4.812, 6.584], [1.262, 2.115, 4.062], [6.564, 0.683, 0.067], [10.374, 4.575, 7.962], [2.059, 3.515, 6.582], [1.713, 2.964, 9.448]], "Zn": [[6.587, 8.908, 4.665], [6.446, 4.623, 0.185], [9.295, 4.493, 9.632], [5.303, 8.295, 7.542], [1.461, 9.279, 4.603], [8.487, 2.07, 1.65], [6.34, 5.756, 5.754], [7.787, 1.799, 9.46], [2.949, 10.199, 6.874], [10.303, 3.255, 4.276], [6.921, 0.797, 4.035], [9.34, 9.852, 3.489], [0.024, 7.483, 9.306], [7.196, 3.894, 3.403], [4.706, 2.049, 4.412], [3.901, 7.42, 4.729], [7.665, 6.82, 8.637], [5.226, 0.686, 7.019], [2.812, 8.57, 10.228], [10.238, 4.81, 1.864], [7.169, 9.996, 1.337], [3.312, 3.555, 10.515], [10.117, 10.286, 0.119], [6.026, 6.973, 2.44], [1.924, 1.149, 8.674], [5.862, 3.998, 8.14], [4.284, 9.9, 2.438], [2.606, 0.577, 0.556], [7.69, 10.326, 7.413], [5.02, 10.692, 9.777], [0.988, 8.537, 1.799], [2.094, 1.784, 5.751]]}}, "run_times": ["melt and quench on the learned potential PET-MAD-S 1.6 (with VASP's single points, to correct its pressure), 6 runs (95 to 104 atoms): 1,634 to 3,564 s each on 16 vCPUs (AMD EPYC, Intel Xeon).", "r²SCAN+rVV10 relaxation in VASP, 6 runs (95 to 104 atoms): 902 to 1,903 s each on 16 vCPUs (AMD EPYC).", "r²SCAN response to a field in VASP, 4 runs (95 to 104 atoms): 1,967 to 3,370 s each on 16 vCPUs (AMD EPYC, Intel Xeon).", "r²SCAN+rVV10 force constants in VASP, 4 runs (95 to 104 atoms): 977 to 1,857 s each on 16 vCPUs (AMD EPYC, Intel Xeon).", "r²SCAN+rVV10 elastic constants in VASP, 6 runs (95 to 104 atoms): 1,954 to 4,635 s each on 16 vCPUs (AMD EPYC, Intel Xeon).", "HSE06 levels in VASP, 4 runs (95 to 104 atoms): 267 to 503 s each on 16 vCPUs (AMD EPYC, Intel Xeon).", "r²SCAN optical spectrum in VASP, 4 runs (95 to 104 atoms): 1,495 to 2,777 s each on 16 vCPUs (AMD EPYC)."]}